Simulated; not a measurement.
{"formula": "BaPdNpTe3", "space_group": "P2_1/m", "property": "band gap", "method": {"name": "HSE06, without phonons or spin–orbit coupling", "program": "dft", "known_error": "In our tests HSE06 left no gap in two magnets that are measured to have one of about 1 eV or more."}, "notes": ["The calculation keeps the crystal's symmetry, so it could miss a gap that needs orbitals or charges to order, or atoms to pair.", "The remaining notes are on the crystal's structure and ground state.", "A partly filled 5f shell has several states in r²SCAN, and a calculation can end in one that is up to 0.1 eV per atom above the lowest, with another gap and another ranking of the magnetic orders. In our tests, r²SCAN's volumes for metals with moments on uranium, plutonium or americium ran from 6% too small to 15% too large.", "The ground state's moments on neptunium are the spins alone, without the orbital moments that spin–orbit coupling brings. The real moments on neptunium, and their order, may be quite different, and in many such metals they vanish.", "DFT can miss strong correlation in the 5f bands of neptunium, so the real states at the Fermi level may be quite different.", "r²SCAN+rVV10 can give a metal moments that are too large, or that the real one lacks, and can choose the wrong order."], "caution": "Some of these results are doubtful; see the notes after them.", "values": {"band_gap_eV": 0.0}, "structure": {"cell": {"a": 9.309, "b": 4.518, "c": 9.888, "beta": 104.18}, "sites": [["Ba", "2e", 0.1831, 0.25, 0.2446], ["Pd", "2e", 0.0859, 0.25, 0.5766], ["Np", "2e", 0.6773, 0.25, 0.1582], ["Te", "2e", 0.1038, 0.25, 0.8718], ["Te", "2e", 0.5562, 0.25, 0.8257], ["Te", "2e", 0.7883, 0.25, 0.4775]], "relaxed_in": "r²SCAN+rVV10", "starting_structure": "a calculated one from the Alexandria database"}, "ground_state": {"method": "r²SCAN+rVV10", "program": "dft", "energy_above_hull_meV_per_atom": null, "band_gap_eV": 0.0, "band_gap_with_spin_orbit_eV": 0.0, "magnetic_order": "ferromagnetic", "kind_of_order_is_decided_in_this_method": false}, "notes_on_the_results": {"notes": ["Neither spin has a gap at the Fermi level in HSE06.", "HSE06's state is the lower of two that were found with the d or f orbitals filled differently, by 16 meV per atom.", "The remaining notes are on the crystal's structure and ground state.", "The magnetic order is undecided, since the states that were compared may fill their orbitals differently.", "Spin–orbit coupling's changes are from two runs, with it and without it. The run without it is a repeat with damped mixing, since a first one ended in another state. The run without it has the ground state's energy to within 3 meV per atom, and no repeat with it ended clearly lower, though a few starts can't rule out a lower state."]}, "run_times": {"this_property": ["HSE06 single point with band energies, with its SCF unconverged (12 atoms, 48 k-points, bands at 8 k-points, spin-polarised): 2.8 min on 32 vCPUs (Intel Xeon).", "HSE06 single point with band energies, 2 runs (12 atoms, 48 k-points, bands at 8 k-points, spin-polarised): 19 to 21 min each on 32 vCPUs (Intel Xeon).", "PBEsol+U single point, 3 runs (12 atoms, 8 k-points, spin-polarised): 25 s to 5.3 min each on 4 vCPUs (Intel Xeon), summing to 11 min.", "PBEsol+U search for the lowest filling of the orbitals (12 atoms, 8 k-points, spin-polarised, light settings): 4.2 min on 4 vCPUs (Intel Xeon).", "Together these used 24 vCPU-hours."]}}